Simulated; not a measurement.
{"formula": "Ni15Cu4Ge", "space_group": "P4/mmm", "property": "plasma frequency and Fermi velocity", "method": {"name": "r²SCAN", "program": "The DFT code and BoltzTraP2 26.3.1", "known_error": "In our tests on 28 metals, its plasma frequencies missed the measured ones by 13% in the median and were mostly too high, most of all in the magnets Fe and FeSn, at 1.7 and 2.6 times the measured."}, "notes": ["BoltzTraP2 interpolated the bands from 1600 irreducible k-points. The sums over the Fermi surface are at 300 K, without spin–orbit coupling. The plasma frequency is Drude's, unscreened. All electrons are taken to have one mean free path λ, which isn't calculated. Correlations that make electrons heavier are left out.", "These are the figures of the magnetic order that is given, and can change much with that order.", "The remaining notes are on the crystal's structure and ground state.", "r²SCAN can give a metal moments that are too large, or that the real one lacks, and can choose the wrong order."], "caution": "The crystal's structure or ground state is in some doubt; see the notes after the results.", "values": {"plasma_frequency_eV": 4.01, "rms_fermi_velocity_1e5_m_per_s": 3.05, "resistivity_times_mean_free_path_1e-16_ohm_m2": 11.7, "lowest_plasma_frequency_eV": 3.61, "highest_plasma_frequency_eV": 4.19, "resistivity_times_mean_free_path_along_best_axis_1e-16_ohm_m2": 10.4, "resistivity_times_mean_free_path_along_worst_axis_1e-16_ohm_m2": 15.4, "spin_polarisation_of_current_percent": 45}, "structure": {"cell": {"a": 3.515, "c": 17.44}, "sites": [["Ni", "1a", 0, 0, 0], ["Ni", "2e", 0, 0.5, 0.5], ["Ni", "2g", 0, 0, 0.201], ["Ni", "2g", 0, 0, 0.4005], ["Ni", "4i", 0, 0.5, 0.1011], ["Ni", "4i", 0, 0.5, 0.3007], ["Cu", "2h", 0.5, 0.5, 0.2015], ["Cu", "2h", 0.5, 0.5, 0.4002], ["Ge", "1c", 0.5, 0.5, 0]], "relaxed_in": "r²SCAN", "starting_structure": "a calculated one from the Alexandria database"}, "ground_state": {"method": "r²SCAN", "program": "dft", "energy_above_hull_meV_per_atom": 51, "magnetic_order": "ferromagnetic", "kind_of_order_is_decided_in_this_method": false}, "notes_on_the_results": {"notes": ["The plasma frequency is 4.19 eV in the ab plane and 3.61 along c, with a root mean square of 4.01.", "The resistivity times λ is 10.4 × 10⁻¹⁶ Ω m² in the ab plane and 15.4 along c, with a harmonic mean of 11.7.", "The mean plasma frequency is 3.41 eV for the majority spin and 2.11 eV for the minority spin, which add in squares. In these sums the two spins have 0.16 and 0.55 states per eV and atom, with root-mean-square velocities of 5.42 and 1.82 × 10⁵ m/s. With one relaxation time, the current's spin polarisation is 45%, in favour of the majority spin.", "The remaining notes are on the crystal's structure and ground state.", "The magnetic order is undecided, since the lowest states are too close to rank with confidence."]}, "run_times": {"this_property": ["r²SCAN single point with band energies, 23 runs (20 atoms, 968 k-points, spin-polarised): from 86 s (bands at 200 k-points) to 3.4 min (bands at 160 k-points) on 16 vCPUs (Intel Xeon), summing to 46 min.", "BoltzTraP2, band interpolation and Boltzmann transport, 5 runs (20 atoms): from 17 s (39 bands, 112 irreducible k-points) to 54 s (40 bands, 1,600 irreducible k-points) on 4 vCPUs (AMD EPYC), summing to 2.4 min.", "Together these used 12 vCPU-hours."]}}